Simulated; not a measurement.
{"subject": "Diffusion of one Mo adatom on Ag(111) under 3% of biaxial compression", "series": ["Adatoms on Ag(111) under 3% of biaxial compression, in which the adatom changes", "Mo adatoms on Ag(111), under strain, in which the biaxial strain changes"], "substrate": "The cell has Ag₆₄ and one adatom, in 11.19 × 11.19 Å at 60°, and is 22.6 Å high. It was cut from the fcc crystal (a = 4.077 Å in r²SCAN+rVV10), with close-packed rows along x, and its lowest 32 atoms are held. The clean slab was relaxed in each semilocal method, also from one random shake, which found nothing lower by over 0.02 eV. No other reconstruction was tried, whatever the real face does.", "method": {"r²SCAN+rVV10": "Plane-wave PAW in the DFT code, with a cutoff of 450 eV (the middle of a smooth one), 3 × 3 k-points centred on Γ, Gaussian smearing of 0.15 eV extrapolated to zero, and a dipole correction. Spin is collinear, with a free moment. Each site and saddle is converged to 0.03 eV/Å on DFT's own forces, and each saddle's DFT curvature along its path is negative or nearly zero, unless a doubt says otherwise. Forces had an SCF tolerance of 1e-6 eV an atom, which is looser than the default. Each energy had the default, and the program's search for lower electronic states.", "PBEsol": "Converged in the same way at its own lattice constant (-0.6%), with a cutoff of 420 eV. Its points began at r²SCAN+rVV10's, and it had no search of its own for other sites or paths.", "RPBE": "Converged in the same way at its own lattice constant (+3.3%), with a cutoff of 420 eV. Its points began at r²SCAN+rVV10's, and it had no search of its own for other sites or paths.", "search": "The learned potential PET-MAD-S v1.6.0 and then PET-OMat-S v1.0.0, corrected to this case's 16 r²SCAN+rVV10 points, proposed the structures. From 6 unlike places it found 2 sites and traced 1 path between sites, and 6 exchanges with one surface atom, of which DFT followed the lowest if it came within about 0.6 eV of the hops. Every energy here is DFT's, but which sites a saddle joins, and the stability of each point in other directions, rest on that corrected potential. An exchange that DFT didn't follow can still end far below the adatom's lowest site.", "left_out": "The energies have no zero-point or thermal part, and no spin–orbit coupling. The cell is neutral, and the surface has no defects but those named."}, "known_errors": ["No measurement on a strained, capped, alloyed or partly covered metal was compared. Against 87 measured barriers on flat faces, mostly of metals, r²SCAN+rVV10's median error is 26% (0.08 eV), more often too high than too low, which misses our mark of 20%. Between cases that share an adatom or a substrate and differ by over 0.1 eV, it has the right order in 169 of 186 pairs, with a mean error of 47% of the mean difference. The measurements have errors too, and those of different laboratories sometimes differ severalfold. On the 67 that all three have, the median errors are 25% in r²SCAN+rVV10, 26% in PBEsol and 19% in RPBE.", "Against 26 measured adsorption energies of metal atoms, nearly all on metals, r²SCAN+rVV10's median error is 26% (0.53 eV; always guessing the measured median gives 15%), and it binds too strongly in 21. That misses our mark of 10%.", "A harder search from other starts, begun on another potential, was made for 24 random cases of this sort. It changed none of 31 barriers by over 0.03 eV, and 2 more had a value in only one of the searches. Rearranged structures are only met by chance, and it met one over 0.1 eV below the usual search's lowest in 1 of those cases. In one its lowest site was 1.6 eV (20%) higher.", "In 15 random cases on flat metals, two more layers with a finer k-mesh and more vacuum changed barriers by a mean of 0.01 eV (2% of their mean size) and at most 0.03 eV, and adsorption energies by a mean of 0.04 eV (1% or less of their mean size) and at most 0.14 eV. In 1 case the larger cell gave no barrier. In one more the two cells' lowest sites were unlike structures, 2.8 eV apart.", "In 11 random cases on flat metals, a wider cell changed barriers by a mean of 0.01 eV (3% of their mean size) and at most 0.07 eV, and adsorption energies by a mean of 0.04 eV (1% of their mean size) and at most 0.11 eV. In one more the two cells' lowest sites were unlike structures, 1.1 eV apart."], "meanings": "An adsorption energy is from the clean slab and the free atom, and is negative where the atom binds. A barrier for hopping is the highest saddle on the lowest route that was found from the adatom's lowest site to a copy of it, less that site's energy. A structure counts as rearranged, and not as a site, if an atom of the slab has left its place, or if the adatom lies over 2 Å below where it would touch the slab from above (by covalent radii).", "energies_eV": {"barrier for hopping, in the easiest direction": {"r²SCAN+rVV10": 0.023, "PBEsol": 0.025, "RPBE": 0.017}, "adsorption energy": {"r²SCAN+rVV10": -1.834, "PBEsol": -2.126, "RPBE": -1.338}}, "agreement_between_methods": ["The barrier for hopping spans 0.008 eV among these 3 methods, or 37% of their mean size.", "The adsorption energy spans 0.788 eV among these 3 methods, or 45% of their mean size.", "They agree on the sign of each energy that more than one of them gives."], "rates_per_second": {"about": "At 25, 100, 250 and 400 °C, for crossing one copy of that saddle from the site that its barrier counts from, by transition-state theory with no tunnelling or recrossing. Every method takes r²SCAN+rVV10's prefactors, which treat the adatom alone, on a held slab, as a quantum harmonic oscillator. The prefactors haven't been checked against measurements, and an error of 0.1 eV in a barrier changes a rate 49-fold at 25 °C and 5.6-fold at 400 °C.", "hopping, in the easiest direction": {"prefactor": "1.1e12, 1.1e12, 1.1e12, 1.1e12 (from vibrations of 1.5, 1.5 and 3.6 THz at the site, and 1.9 and 3.6 THz across the saddle)", "note": "The barrier is under 3 kT from 25 °C in r²SCAN+rVV10, PBEsol and RPBE. The motion is then no longer by separate hops, and the rate is only a scale.", "r²SCAN+rVV10": "4.5e11, 5.4e11, 6.6e11, 7.4e11", "PBEsol": "4.2e11, 5.1e11, 6.3e11, 7.2e11", "RPBE": "5.7e11, 6.5e11, 7.6e11, 8.2e11", "fastest_over_slowest": "1.4, 1.3, 1.2, 1.1"}}, "routes_in_r²SCAN+rVV10": {"barrier for hopping, in the easiest direction": "Routes of this height span the whole plane. On the corrected potential one of them has 2 moves, of 1.6 and 1.6 Å, and advances by (-1.4, -2.4) Å."}, "sites_and_saddles_in_r²SCAN+rVV10": {"lowest site": {"place": "an fcc hollow (above no atom of the second layer)", "nearest_neighbours_A": "2 Ag at 2.83, 1 Ag at 2.84", "height_over_the_clean_slab's_outermost_atom_A": 2.27, "most_displaced_atom_of_the_slab": "Ag, by 0.05 Å", "adatom's_Bader_charge_e": 0.38, "adatom's_Hirshfeld_moment_muB": 4.68, "cell's_moment_muB": 5.31, "change_in_the_work_function_eV": -0.6, "atoms_around_the_adatom_A": "Mo 0.00 0.00 0.00; Ag -1.42 -0.82 -2.31; Ag 1.42 -0.82 -2.31; Ag 0.00 1.64 -2.31; Ag 0.00 -3.22 -2.23; Ag -2.79 1.61 -2.23; Ag 2.79 1.61 -2.23"}, "saddle of the hop": {"energy_over_the_lowest_site_eV": 0.023, "place": "a bridge", "nearest_neighbours_A": "1 Ag at 2.77, 1 Ag at 2.78, 1 Ag at 3.15, 1 Ag at 3.27", "height_over_the_clean_slab's_outermost_atom_A": 2.25, "most_displaced_atom_of_the_slab": "Ag, by 0.13 Å", "adatom's_Bader_charge_e": 0.38, "adatom's_Hirshfeld_moment_muB": 4.67, "cell's_moment_muB": 5.3, "change_in_the_work_function_eV": -0.59, "adatom's_rough_share_of_the_motion_along_the_path": 0.98, "atoms_around_the_adatom_A": "Mo 0.00 0.00 0.00; Ag 1.45 0.08 -2.37; Ag -1.45 0.08 -2.37; Ag 0.00 -2.30 -2.15; Ag 0.00 2.46 -2.15; Ag 2.80 -2.34 -2.23; Ag -2.80 -2.35 -2.23"}, "other site 1": {"energy_over_the_lowest_site_eV": 0.007, "place": "an hcp hollow (above an atom of the second layer)", "nearest_neighbours_A": "3 Ag at 2.84", "height_over_the_clean_slab's_outermost_atom_A": 2.28, "most_displaced_atom_of_the_slab": "Ag, by 0.05 Å", "adatom's_Bader_charge_e": 0.38, "adatom's_Hirshfeld_moment_muB": 4.69, "cell's_moment_muB": 5.32, "change_in_the_work_function_eV": -0.6, "atoms_around_the_adatom_A": "Mo 0.00 0.00 0.00; Ag 1.41 0.81 -2.32; Ag -1.43 0.81 -2.32; Ag -0.01 -1.64 -2.32; Ag -0.01 3.21 -2.24; Ag 2.78 -1.62 -2.24; Ag -2.80 -1.62 -2.24"}}, "clean_surface": {"work_function_eV": {"r²SCAN+rVV10": 4.52, "PBEsol": 4.64, "RPBE": 4.24}, "top_layer's_d_band_centre_from_the_Fermi_level_eV": {"r²SCAN+rVV10": {"Ag": -4.57}}}, "free_atom": {"moment_muB": {"r²SCAN+rVV10": 6.0, "PBEsol": 6.0, "RPBE": 6.0}}, "run_times": ["r²SCAN+rVV10 relaxation of a bulk metal in the DFT code (1 atoms): 8 s on 8 vCPUs (AMD EPYC).", "r²SCAN+rVV10 relaxation of a clean slab (64 atoms): 320 s on 16 vCPUs (AMD EPYC).", "search for sites and paths on the learned potential PET-MAD-S v1.6.0 (65 atoms): 199 s on 8 vCPUs (AMD EPYC).", "r²SCAN+rVV10 single points that steer the search in the DFT code, 7 runs (65 atoms): 116 to 247 s each on 16 vCPUs (AMD EPYC 9755, Intel Xeon 6975P-C).", "search for sites and paths on the learned potential PET-OMat-S v1.0.0, corrected to the DFT points so far, 4 runs (65 atoms): 59 to 271 s each on 8 vCPUs (AMD EPYC).", "r²SCAN+rVV10 points that settle a minimum, and its search for lower states, in the DFT code, 2 runs (65 atoms): 245 to 401 s each on 16 vCPUs (AMD EPYC).", "r²SCAN+rVV10 points that settle a saddle, and its search for lower states, in the DFT code (65 atoms): 544 s on 16 vCPUs (Intel Xeon).", "r²SCAN+rVV10 single point of a clean slab, with the search for lower states, in the DFT code (64 atoms): 484 s on 16 vCPUs (AMD EPYC).", "r²SCAN+rVV10 states of a free atom in the DFT code (1 atoms): 25 s on 8 vCPUs (AMD EPYC).", "r²SCAN+rVV10 single points for the adatom's vibrations in the DFT code, 2 runs (65 atoms): 465 to 1,135 s each on 16 vCPUs (AMD EPYC, Intel Xeon).", "PBEsol relaxation of a bulk metal in the DFT code (1 atoms): 8 s on 8 vCPUs (AMD EPYC).", "PBEsol relaxation of a clean slab, 2 runs (64 atoms): 29 to 242 s each on 16 vCPUs (AMD EPYC, Intel Xeon).", "PBEsol single point of a clean slab, with the search for lower states, in the DFT code (64 atoms): 573 s on 16 vCPUs (Intel Xeon).", "PBEsol states of a free atom in the DFT code (1 atoms): 10 s on 8 vCPUs (AMD EPYC).", "PBEsol points that settle a minimum, and its search for lower states, in the DFT code, 2 runs (65 atoms): 245 to 296 s each on 16 vCPUs (AMD EPYC, Intel Xeon).", "PBEsol points that settle a saddle, and its search for lower states, in the DFT code (65 atoms): 596 s on 16 vCPUs (Intel Xeon).", "RPBE relaxation of a bulk metal in the DFT code (1 atoms): 8 s on 8 vCPUs (AMD EPYC).", "RPBE relaxation of a clean slab, 2 runs (64 atoms): 37 to 377 s each on 16 vCPUs (AMD EPYC 9755, Intel Xeon).", "RPBE single point of a clean slab, with the search for lower states, in the DFT code (64 atoms): 329 s on 16 vCPUs (AMD EPYC).", "RPBE states of a free atom in the DFT code (1 atoms): 9 s on 8 vCPUs (AMD EPYC).", "RPBE points that settle a minimum, and its search for lower states, in the DFT code, 2 runs (65 atoms): 397 to 532 s each on 16 vCPUs (Intel Xeon).", "RPBE points that settle a saddle, and its search for lower states, in the DFT code (65 atoms): 388 s on 16 vCPUs (AMD EPYC)."]}